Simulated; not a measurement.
{"formula": "YScCS", "space_group": "P6_3mc", "property": "effective masses", "method": {"name": "r²SCAN without spin–orbit coupling or phonons, as the bare bands' conductivity masses, averaged over each edge's carriers at 300 K", "program": "The DFT code and BoltzTraP2 26.3.1"}, "notes": ["A carrier's mass is the harmonic mean over directions.", "The distance to the next band is the least at one k-point, among the states within 0.1 eV of the edge.", "Spin–orbit coupling splits a degenerate valence top, and can make the holes' density-of-states mass lighter."], "caution": "Some of these results are doubtful; see the notes after them.", "structure": {"cell": {"a": 3.584, "c": 12.419}, "sites": [["Y", "2b", "1/3", "2/3", 0], ["Sc", "2b", "1/3", "2/3", 0.2936], ["C", "2a", 0, 0, 0.3915], ["S", "2b", "1/3", "2/3", 0.6555]], "relaxed_in": "r²SCAN", "starting_structure": "a calculated one from the Open Quantum Materials Database"}, "values": {"electron_mass_mₑ": 0.33, "electron_masses_by_direction_mₑ": {"in the ab plane": 0.26, "along c": 0.75}, "electron_density_of_states_mass_mₑ": 1.0, "effective_density_of_conduction_states_at_300_K_per_cm3": 2.5e+19, "conduction_bottom_at": "M", "distance_to_the_next_conduction_band_eV": 0.46, "hole_mass_mₑ": 0.46, "hole_masses_by_direction_mₑ": {"in the ab plane": 0.48, "along c": 0.42}, "hole_density_of_states_mass_mₑ": 0.7, "effective_density_of_valence_states_at_300_K_per_cm3": 1.5e+19, "valence_top_at": "Γ", "distance_to_the_next_valence_band_eV": 0.0}, "ground_state": {"method": "r²SCAN", "program": "dft", "energy_above_hull_meV_per_atom": 52, "magnetic_order": "none"}, "notes_on_the_results": {"notes": ["Two bands meet at the valence top, to within 5 meV.", "The gap of these bands, 0.21 eV, is well under HSE06's with spin–orbit coupling, 0.58, so a light band's mass is probably too light.", "The remaining notes are on the crystal's structure and ground state.", "In r²SCAN, a gap as narrow as this crystal's is often half the real one, or less."], "on_the_method": {"known_error": "These bands' gap is far from HSE06's, which our tests don't cover, and a light band's mass can then be off by a factor of two or more."}}, "run_times": {"this_property": ["r²SCAN single point with band energies, 4 runs (8 atoms, 243 k-points): from 9 s (bands at 57 k-points) to 10 s (bands at 174 k-points) on 4 vCPUs (AMD EPYC), summing to 38 s.", "r²SCAN single point with band energies, 2 runs (8 atoms, 243 k-points, bands at 320 k-points): 5 to 8 s each on 16 vCPUs (AMD EPYC).", "BoltzTraP2, band interpolation and Boltzmann transport (8 atoms, 6 bands, 369 irreducible k-points): 49 s on 4 vCPUs (AMD EPYC).", "Together these used 9.3 vCPU-minutes."]}}